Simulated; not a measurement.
{"formula": "MgMn2O4", "space_group": "Cc", "property": "electric field gradients and quadrupole couplings", "method": {"name": "r²SCAN+U (U = 1.7 eV on Mn)", "program": "dft", "known_error": "In our tests on 74 crystals, none a known magnet or with a U, 83 quadrupole couplings lay typically 10% from the measured ones, but small ones can be far off, and in four salts with nearly degenerate d orbitals Fe's Mössbauer splittings were mostly 1.6 to 3 times too large."}, "notes": ["The gradients are for atoms at rest. Vzz is the tensor's principal value of largest size. A coupling is the size of eQVzz/h, for the isotope's tabulated quadrupole moment Q (Stone, IAEA, INDC(NDS)-0833, 2021). A site's number counts its element's sites in the structure's order.", "The gradients are those of the magnetic state, whose order, uneven filling of the orbitals or slight distortion can give a site a gradient or an asymmetry that the structure's symmetry forbids. Where it makes a site's atoms differ, the largest is given. An NQR line leaves out the hyperfine field of that order, which would split it.", "The remaining notes are on the crystal's structure and ground state.", "In our tests on oxides, the gap in r²SCAN with a U missed measured ones by 0.5 eV on average, and was about as often too wide as too narrow.", "r²SCAN+U can choose the wrong magnetic order, or give one to a crystal that really has none."], "caution": "Some of these results are doubtful; see the notes after them.", "structure": {"cell": {"a": 10.319, "b": 5.973, "c": 10.408, "beta": 110.48}, "sites": [["Mg", "4a", 0, 0.2437, 0], ["Mg", "4a", 0.0737, 0.2493, 0.6878], ["Mn", "4a", 0.1493, 0.2563, 0.3767], ["Mn", "4a", 0.3249, 0.0013, 0.1879], ["Mn", "4a", 0.3253, 0.2427, 0.9384], ["Mn", "4a", 0.3253, 0.4995, 0.6881], ["O", "4a", 0.2027, 0.2169, 0.0731], ["O", "4a", 0.2153, 0.2472, 0.5858], ["O", "4a", 0.2167, 0.0208, 0.8057], ["O", "4a", 0.2195, 0.4669, 0.8098], ["O", "4a", 0.4306, 0.472, 0.0651], ["O", "4a", 0.4335, 0.018, 0.0691], ["O", "4a", 0.4348, 0.2488, 0.2933], ["O", "4a", 0.4442, 0.2153, 0.8022]], "relaxed_in": "r²SCAN+U (U = 1.7 eV on Mn)", "starting_structure": "a calculated one from the Alexandria database"}, "values": {"sites": {"Mg1": {"Vzz_1e21_V_per_m2": -0.58, "asymmetry": 0.42, "isotope": "25Mg", "quadrupole_coupling_size_MHz": 2.77, "highest_NQR_line_MHz": 0.805}, "Mg2": {"Vzz_1e21_V_per_m2": -1.11, "asymmetry": 0.41, "isotope": "25Mg", "quadrupole_coupling_size_MHz": 5.35, "highest_NQR_line_MHz": 1.56}, "Mn1": {"Vzz_1e21_V_per_m2": -1.96, "asymmetry": 0.42, "Vzz_axis": "at 19° to its shortest bond (to O)", "isotope": "55Mn", "quadrupole_coupling_size_MHz": 15.6, "highest_NQR_line_MHz": 4.54}, "Mn2": {"Vzz_1e21_V_per_m2": -2.7, "asymmetry": 0.4, "Vzz_axis": "towards a neighbouring O", "isotope": "55Mn", "quadrupole_coupling_size_MHz": 21.6, "highest_NQR_line_MHz": 6.28}, "Mn3": {"Vzz_1e21_V_per_m2": -3.69, "asymmetry": 0.23, "Vzz_axis": "at 80° to its shortest bond (to O)", "isotope": "55Mn", "quadrupole_coupling_size_MHz": 29.5, "highest_NQR_line_MHz": 8.75}, "Mn4": {"Vzz_1e21_V_per_m2": -4.0, "asymmetry": 0.3, "Vzz_axis": "at 83° to its shortest bond (to O)", "isotope": "55Mn", "quadrupole_coupling_size_MHz": 32.0, "highest_NQR_line_MHz": 9.42}, "O1": {"Vzz_1e21_V_per_m2": 5.91, "asymmetry": 0.02, "isotope": "17O", "quadrupole_coupling_size_MHz": 3.66, "highest_NQR_line_MHz": 1.1}, "O2": {"Vzz_1e21_V_per_m2": -6.35, "asymmetry": 0.71, "isotope": "17O", "quadrupole_coupling_size_MHz": 3.93, "highest_NQR_line_MHz": 1.09}, "O3": {"Vzz_1e21_V_per_m2": -6.16, "asymmetry": 0.72, "isotope": "17O", "quadrupole_coupling_size_MHz": 3.81, "highest_NQR_line_MHz": 1.06}, "O4": {"Vzz_1e21_V_per_m2": -5.82, "asymmetry": 0.24, "isotope": "17O", "quadrupole_coupling_size_MHz": 3.6, "highest_NQR_line_MHz": 1.07}, "O5": {"Vzz_1e21_V_per_m2": -5.13, "asymmetry": 0.54, "isotope": "17O", "quadrupole_coupling_size_MHz": 3.18, "highest_NQR_line_MHz": 0.907}, "O6": {"Vzz_1e21_V_per_m2": -5.49, "asymmetry": 0.78, "isotope": "17O", "quadrupole_coupling_size_MHz": 3.4, "highest_NQR_line_MHz": 0.932}, "O7": {"Vzz_1e21_V_per_m2": -5.69, "asymmetry": 0.8, "isotope": "17O", "quadrupole_coupling_size_MHz": 3.52, "highest_NQR_line_MHz": 0.962}, "O8": {"Vzz_1e21_V_per_m2": 5.48, "asymmetry": 0.23, "isotope": "17O", "quadrupole_coupling_size_MHz": 3.39, "highest_NQR_line_MHz": 1.01}}}, "ground_state": {"method": "r²SCAN+U", "program": "dft", "energy_above_hull_meV_per_atom": 18, "magnetic_order": "antiferromagnetic"}, "notes_on_the_results": {"notes": ["By Löwdin's projections, Mn2's d orbitals hold 4.96 electrons, and dxy + dx²−y² − (dxz + dyz)/2 − dz² is −0.02, with z along the axis of Vzz; Mn3's d orbitals hold 5.04 electrons, and dxy + dx²−y² − (dxz + dyz)/2 − dz² is −0.37, with z along the axis of Vzz; Mn4's d orbitals hold 5.04 electrons, and dxy + dx²−y² − (dxz + dyz)/2 − dz² is −0.36, with z along the axis of Vzz. These counts move charge from anions to cations, so they compare only between sites with like neighbours, and to about 0.03 electron. A positive imbalance makes Vzz more positive, but uneven p orbitals, which aren't counted, often outweigh it.", "Where the asymmetry is near 1, Vzz's sign and axis say little.", "The remaining notes are on the crystal's structure and ground state.", "The crystal lies 18 meV per atom above another structure of this formula, a measured one (COD 1528844) in space group I4_1/amd.", "The electrons with a U may settle in several states, and this is the lowest that a search found in this cell."]}, "run_times": {"this_property": ["r²SCAN+U single point with electric field gradients (56 atoms, 80 k-points, spin-polarised): 4.7 min on 16 vCPUs (AMD EPYC).", "r²SCAN+U single point (56 atoms, 80 k-points, spin-polarised): 6.0 min on 16 vCPUs (AMD EPYC).", "Together these used 2.9 vCPU-hours."]}}